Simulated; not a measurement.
{"formula": "Sc2WMn3", "space_group": "C2/m", "property": "electric field gradients and quadrupole couplings", "method": {"name": "r²SCAN", "program": "dft", "known_error": "In our tests on 74 crystals, none a known magnet or with a U, 83 quadrupole couplings lay typically 10% from the measured ones, but small ones can be far off, and in four salts with nearly degenerate d orbitals Fe's Mössbauer splittings were mostly 1.6 to 3 times too large."}, "notes": ["The gradients are for atoms at rest. Vzz is the tensor's principal value of largest size. A coupling is the size of eQVzz/h, for the isotope's tabulated quadrupole moment Q (Stone, IAEA, INDC(NDS)-0833, 2021). A site's number counts its element's sites in the structure's order.", "Spin–orbit coupling is left out, which can move the gradients at and beside W. In our tests it moved some heavy elements' by next to nothing, and Bi's in Bi₂Se₃ by over half.", "We haven't compared a gradient at W with measurement, so the known error doesn't cover it.", "The gradients are those of the magnetic state, whose order, uneven filling of the orbitals or slight distortion can give a site a gradient or an asymmetry that the structure's symmetry forbids. Where it makes a site's atoms differ, the largest is given. An NQR line leaves out the hyperfine field of that order, which would split it.", "The remaining notes are on the crystal's structure and ground state.", "r²SCAN can give a metal moments that are too large, or that the real one lacks, and can choose the wrong order.", "r²SCAN's large moments on Mn made several metals' volumes over 5% too large in our tests."], "caution": "Some of these results are doubtful; see the notes after them.", "values": {"sites": {"Sc": {"Vzz_1e21_V_per_m2": 1.57, "asymmetry": 0.38, "Vzz_axis": "at 17° to its shortest bond (to Mn)", "isotope": "45Sc", "quadrupole_coupling_size_MHz": 8.37, "highest_NQR_line_MHz": 1.77}, "W": {"Vzz_1e21_V_per_m2": -14.5, "asymmetry": 0.41}, "Mn1": {"Vzz_1e21_V_per_m2": -2.53, "asymmetry": 0.47, "isotope": "55Mn", "quadrupole_coupling_size_MHz": 20.2, "highest_NQR_line_MHz": 5.84}, "Mn2": {"Vzz_1e21_V_per_m2": -3.03, "asymmetry": 0.07, "isotope": "55Mn", "quadrupole_coupling_size_MHz": 24.2, "highest_NQR_line_MHz": 7.24}}}, "structure": {"cell": {"a": 9.075, "b": 5.211, "c": 5.137, "beta": 124.13}, "sites": [["Sc", "4i", 0.3746, 0, 0.6264], ["W", "2a", 0, 0, 0], ["Mn", "2c", 0, 0, 0.5], ["Mn", "4e", 0.25, 0.25, 0]], "relaxed_in": "r²SCAN", "starting_structure": "a calculated one from the Alexandria database"}, "ground_state": {"method": "r²SCAN", "program": "dft", "energy_above_hull_meV_per_atom": 110, "magnetic_order": "antiferromagnetic"}, "notes_on_the_results": {"notes": ["At W, Mn1 and Mn2, a coarser mesh of k-points may change the gradient by up to a quarter, or by 0.04 × 10²¹ V/m² where it is small.", "The remaining notes are on the crystal's structure and ground state.", "A non-collinear magnetic order, of which none was calculated, is likely to be lower.", "In its magnetic order, a distortion shifts atoms by up to 0.06 Å, which is averaged out in the structure that is given."]}, "run_times": {"this_property": ["r²SCAN single point with electric field gradients, 2 runs (12 atoms, spin-polarised): 67 s (480 k-points) and 1.7 min (972 k-points) on 16 vCPUs (AMD EPYC)."]}}